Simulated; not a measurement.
{"formula": "Gd4GaSbS9", "space_group": "Aea2", "property": "relaxed structure and ground state", "method": {"name": "r²SCAN0", "program": "dft", "in_general": "The crystal is relaxed with density functional theory in a plane-wave PAW code, using r²SCAN0, a hybrid of r²SCAN with a quarter of exact exchange, with spin. DFT starts from a learned potential's guess (PET-MAD or PET-OMat) where that lies near the starting structure, and from the starting structure too where the guess goes far. A few collinear magnetic orders are tried wherever a moment survives, and the relaxation keeps the starting symmetry unless such an order lowers it. All this is at 0 K, for perfectly ordered crystals, without zero-point energy, spin–orbit coupling, a Hubbard U or long-range dispersion forces. Here r²SCAN relaxes each crystal first and searches its magnetic orders. r²SCAN0 then relaxes it again on a coarser k-mesh, and its energy is corrected to the usual mesh by the change that r²SCAN shows between the two. In HSE06, where we tested it, that leaves an error of about 2 meV per atom in an insulator, and up to 20 in a metal. Where both functionals give a crystal no moments and a gap of over 0.15 eV, and r²SCAN shows that the coarser mesh displaces its structure, that is corrected in the same way."}, "values": {"volume_Å3_per_atom": 22.52, "density_g_per_cm3": 5.45, "formation_energy_eV_per_atom": -1.849, "band_gap_eV": 4.05, "least_direct_gap_eV": 4.12, "magnetic_order": "antiferromagnetic", "net_spin_moment_μB_per_formula_unit": 0.0, "largest_atomic_spin_moment_μB": 7.01}, "structure": {"cell": {"a": 13.58, "b": 13.991, "c": 14.225}, "sites": [["Gd", "8b", 0.0997, 0.1715, 0], ["Gd", "8b", 0.1041, 0.1107, 0.451], ["Gd", "8b", 0.1849, 0.1667, 0.7181], ["Gd", "8b", 0.1876, 0.3907, 0.491], ["Ga", "8b", 0.091, 0.3954, 0.2267], ["Sb", "8b", 0.1146, 0.4231, 0.7639], ["S", "4a", 0, 0, 0.0076], ["S", "4a", 0, 0, 0.6364], ["S", "8b", 0.0103, 0.1915, 0.8197], ["S", "8b", 0.0696, 0.2538, 0.5745], ["S", "8b", 0.0805, 0.093, 0.2547], ["S", "8b", 0.1, 0.4106, 0.9338], ["S", "8b", 0.1876, 0.3023, 0.1323], ["S", "8b", 0.1982, 0.4859, 0.3135], ["S", "8b", 0.2453, 0.2329, 0.386], ["S", "8b", 0.2472, 0.0582, 0.0704]], "relaxed_in": "r²SCAN0", "starting_structure": "a measured one from the Crystallography Open Database", "before_relaxation": {"space_group": "Aea2", "cell": {"a": 13.573, "b": 13.896, "c": 14.098}, "sites": [["Gd", "8b", 0.101, 0.172, 0], ["Gd", "8b", 0.1039, 0.1115, 0.4466], ["Gd", "8b", 0.1817, 0.1657, 0.7164], ["Gd", "8b", 0.1859, 0.3907, 0.4893], ["Ga", "8b", 0.0923, 0.3948, 0.2267], ["Sb", "8b", 0.1127, 0.4204, 0.7597], ["S", "4a", 0, 0, 0.0077], ["S", "4a", 0, 0, 0.6365], ["S", "8b", 0.0072, 0.1948, 0.8212], ["S", "8b", 0.0677, 0.253, 0.5746], ["S", "8b", 0.0815, 0.0936, 0.2481], ["S", "8b", 0.0994, 0.41, 0.9325], ["S", "8b", 0.19, 0.3021, 0.1313], ["S", "8b", 0.1973, 0.4885, 0.314], ["S", "8b", 0.2459, 0.2342, 0.3832], ["S", "8b", 0.249, 0.0572, 0.0691]]}}, "measured": ["Measured at an unlisted temperature: a = 13.573 Å, b = 13.896 Å and c = 14.098 Å (Chen et al., Journal of the American Chemical Society, 2011; COD 4105841). The relaxed volume is 1.6% larger. In the measured cell, the relaxed fractional coordinates put every atom within 0.08 Å of its measured place."], "notes_on_the_results": {"notes": ["Relaxed Gd₄GaSbS₉: space group Aea2, 60 atoms in the primitive cell, 22.52 Å³ per atom, 5.45 g/cm³", "Neighbours: Gd1 has 7 S (6 at 2.74 to 2.88 and 1 at 3.47 Å) [1 more S at 3.80 Å]. Gd2 has 7 S (6 at 2.70 to 2.82 and 1 at 3.37 Å) [2 more S at 3.68 to 3.75 Å]. Gd3 has 8 S (6 at 2.73 to 2.88 and 2 at 3.39 to 3.62 Å). Gd4 has 7 S at 2.72 to 3.01 Å [1 more S at 3.81 Å]. Ga has 4 S (1 at 2.26, 2 at 2.29 and 1 at 2.31 Å) [GaS₄ tetrahedron, angles 105 to 113°]. Sb has 4 S (2 at 2.43, 1 at 2.66 and 1 at 2.78 Å) [SbS₄, all to one side, with angles of 81 to 162°]. S1 has 4 Gd (2 at 2.76 and 2 at 2.98 Å). S2 has 2 Ga at 2.31 Å (112° apart) and 4 Gd (2 at 3.37 and 2 at 3.62 Å). S3 has 1 Ga at 2.26 Å and 2 Gd at 2.80 and 2.85 Å. S4, S9 and S10 have 4 Gd at 2.70 to 2.85 Å. S5 has 2 Sb at 2.43 and 2.66 Å and 2 Gd at 2.82 and 3.39 Å. S6 has 1 Sb at 2.43 Å and 4 Gd (3 at 2.80 to 3.01 and 1 at 3.47 Å). S7 has 1 Ga at 2.29 Å and 3 Gd (1 at 2.84, 1 at 2.88 and 1 at 2.91 Å). S8 has 1 Ga at 2.29 Å, 1 Sb at 2.78 Å and 2 Gd at 2.86 and 2.88 Å. The shortest Gd–Sb distance is 3.74 Å, Sb–Sb 3.78 Å, Ga–Ga 3.83 Å, Gd–Ga 3.85 Å and Gd–Gd 4.00 Å.", "Formation energy: −1.849 eV per atom, from hcp Gd (space group P6_3/mmc, antiferromagnetic in the lowest state that our search found in r²SCAN0, unlike the real metal), α-Ga (space group Cmce), rhombohedral Sb (space group R-3m) and orthorhombic S₈ (space group Fddd).", "Magnetism: undecided, since the lowest states are too close to rank with confidence. One has a net moment of 3.5 μB per formula unit, and the results here are for another, which is antiferromagnetic, with no net moment. That doubt is from r²SCAN's search. Spins are opposed in all of the Gd1–Gd4 pairs at 4.00 Å and in all of the Gd2–Gd3 pairs at 4.03 Å. The pairs that S bridges at over 140° are Gd–S–Gd at 5.28 to 6.85 Å (143 to 175°), all opposed; and Gd–S–Gd at 5.48 Å (145°) and 6.70 Å (147°), all parallel. The moments within atomic spheres, whose radii are about 0.4 of each atom's shortest bond and so grow with it, are Gd1 ±7.01, Gd2 ±7.00, Gd3 ±7.01, Gd4 ±7.01 μB. r²SCAN searched the magnetic orders from 87 collinear starts, and its best with opposed spins was then relaxed in r²SCAN0, as were parallel spins. In r²SCAN0 it lies 1.7 meV per Gd below them. In r²SCAN itself, the best order with opposed spins lies 2.0 meV per Gd below parallel spins.", "r²SCAN had relaxed the crystal to 22.54 Å³ per atom.", "Band gap (r²SCAN0): 4.05 eV, indirect, from a point near k = (0.36, 0.01, 0) to the zone-boundary point k = (0, 0, 1). The least direct gap is 4.12 eV, at a point near k = (0.36, 0.01, 0). On this structure r²SCAN's gap is 2.50 eV, and its least direct gap is 2.56 eV. Here k is in the reciprocal axes of the conventional cell."]}, "run_times": {"this_calculation": ["The learned potential PET-OMat, first guess at the structure, which DFT may not use (60 atoms): 10 s on 4 vCPUs (Intel Xeon).", "r²SCAN single point, 94 runs (60 atoms, spin-polarised): from 13 s (4 k-points, light settings) to 3.8 min (32 k-points) on 16 vCPUs, summing to 55 min.", "r²SCAN single point, 2 runs (60 atoms, 2 k-points, spin-polarised): 36 to 37 s each on 4 vCPUs (AMD EPYC).", "r²SCAN relaxation (60 atoms, 8 k-points, spin-polarised, 7 steps): 1.9 min on 16 vCPUs (AMD EPYC).", "r²SCAN0 single point, 2 runs (60 atoms, 2 k-points, spin-polarised): 77 s to 1.9 min each on 32 vCPUs (AMD EPYC).", "PBEsol+U single point, 2 runs (60 atoms, 4 k-points, spin-polarised): 38 to 39 s each on 4 vCPUs (AMD EPYC).", "r²SCAN0 single point, 2 runs (60 atoms, 2 k-points, spin-polarised): 8.0 to 18 min each on 32 vCPUs.", "r²SCAN0 relaxation, 2 runs (60 atoms, 2 k-points, spin-polarised, 6 steps): 2.9 to 5.1 min each on 32 vCPUs (AMD EPYC).", "r²SCAN single point with band energies, 3 runs (60 atoms, 32 k-points, spin-polarised): from 4.6 min (bands at 30 k-points) to 7.4 min (bands at 42 k-points) on 16 vCPUs (Intel Xeon), summing to 18 min.", "r²SCAN0 single point with band energies (60 atoms, 4 k-points, bands at 2 k-points, spin-polarised): 6.0 min on 32 vCPUs (Intel Xeon).", "Together these used 43 vCPU-hours."]}}